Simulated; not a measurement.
{"formula": "Ca5Al2P6", "space_group": "Pbam", "property": "point defect", "of": {"defect": "Ca vacancy", "site": ["Ca", "4g", 0.1782, 0.5101, 0]}, "method": {"name": "HSE06 supercell at one k-point, with the atoms held where r²SCAN left them after a search in PBEsol, and corrected for its size", "program": "VASP 6.6.1, with our DFT code for the band gap and the permittivities, and pydefect 0.10.1 for the correction"}, "notes": ["Charges from +2 to −2 were calculated, in a supercell of 78 atoms whose images lie 11.1 Å apart. There, at one mean-value k-point, away from Γ, VASP relaxed twelve defect structures with PBEsol, and then, with r²SCAN, the best at each charge that the defect held. A relaxation stops, often at its first step in the second functional, once it is predicted to gain under 4 meV more in the first or 8 meV in the second, and that gain is counted. One that runs out of steps may have up to 50 meV left. The size correction (after Kumagai and Oba) uses a static permittivity of 14.8 to 16.6 by axis. Of three sites it is on the one that is lowest at a charge of 0, by 0.17 and 0.27 eV in PBEsol. Its other charges were started only there, and on another site its levels may differ."], "caution": "Some of these results are doubtful; see the notes after them.", "values": {"host_band_gap_eV": 1.19, "stable_charges": null, "transition_levels": [{"charges": "0/-2", "above_valence_band_eV": null, "below_conduction_band_eV": null}]}, "structure": {"cell": {"a": 11.111, "b": 12.765, "c": 4.026}, "sites": [["Ca", "2a", 0, 0, 0], ["Ca", "4g", 0.0891, 0.2536, 0], ["Ca", "4g", 0.1782, 0.5101, 0], ["Al", "4h", 0.1707, 0.7115, 0.5], ["P", "4g", 0.1592, 0.8134, 0], ["P", "4h", 0.0139, 0.4121, 0.5], ["P", "4h", 0.1594, 0.1008, 0.5]], "relaxed_in": "r²SCAN", "starting_structure": "a calculated one from the Alexandria database"}, "ground_state": {"method": "r²SCAN", "program": "our DFT code", "energy_above_hull_meV_per_atom": 12, "magnetic_order": "none"}, "notes_on_the_results": {"notes": ["VASP then ran HSE06 on two of the defect's structures and on the perfect cell, with the atoms held. Those are the states that were stable in r²SCAN or might become so, and the hybrid hasn't tested any other charge. The valence-band top is the perfect cell's highest level, moved by r²SCAN's step from its k-point to the true top, and the gap of 1.2 eV is HSE06's by our DFT code.", "As the Fermi level rises through the gap, the defect's charge seems to go from 0 to −2. (0/−2) isn't settled: at a charge of −1, its hole might trap itself in so polar a crystal, and no distortion that would trap it was calculated. The charge of 0 may not be stable at all, since the state at a charge of −1 may lie lower. No positive state was found to be stable in the gap.", "Counting from the valence-band top, the study from r²SCAN's energies, in the same gap, has (0/−1) not settled; (−1/−2) not settled. Not all of that study's levels are settled.", "At a charge of 0, its 7 nearest P (at first 2.94 to 3.10 Å away) move about 0.05 Å outwards, its 2 nearest Al (at first 3.27 Å away) move about 0.1 Å inwards, and its 2 nearest Ca (at first 3.42 to 3.58 Å away) move about 0.2 Å inwards. At a charge of −2, its 7 nearest P (at first 2.94 to 3.10 Å away) move about 0.1 Å outwards, its 2 nearest Al (at first 3.27 Å away) move about 0.15 Å inwards, and its 2 nearest Ca (at first 3.42 to 3.58 Å away) move about 0.25 Å inwards.", "At a charge of 0 a carrier has a wide orbital, which in so small a cell gains up to 0.08 eV too much by exchange with itself, so it may be bound that much less.", "These further numbers aren't settled. By HSE06's own states, at 0 and −2, (0/−2) lies 0.25 eV above the valence-band top. The energy of so spread a hole depends on the cell. At its one k-point, the perfect crystal's highest filled level lies 0.21 eV below the valence-band top, and the hole gains up to 0.08 eV by exchange with itself.", "The study in r²SCAN has these doubts, which the hybrid hasn't tested. Two or more of the vacancy's holes can bond the anions around it in many ways, and the search began from few of those. In our tests on cations' vacancies a wider one lowered some states by over 1 eV, and changed the stable charges of 25 of 38, mostly by adding a positive one low in the gap. So at the charges that hold that many holes the energy may be too high, and a stable charge or a level may be missing or wrong.", "The remaining notes are on the crystal's structure and ground state.", "At its size, the gap in r²SCAN is typically 20 to 40% too narrow, by our tests, and can be under half the real one."], "on_the_method": {"known_error": "This sort of defect wasn't checked systematically, but donors' levels deeper than 0.1 eV were 0.3 eV from measured ones on average, and anion vacancies' 0.5 eV."}}, "run_times": {"this_property": ["Our DFT code, r²SCAN single point (26 atoms, 20 k-points): 8 s on 4 vCPUs (AMD EPYC).", "Our DFT code, HSE06 single point with band energies (26 atoms, 32 k-points, bands at 2 k-points): 3.2 min on 32 vCPUs (AMD EPYC).", "Our DFT code, r²SCAN single point with band energies (26 atoms, 63 k-points, bands at 4 k-points): 7 s on 16 vCPUs (AMD EPYC).", "Our DFT code, r²SCAN DFPT Γ-point phonons, permittivity and Born charges with their ground state (26 atoms, 48 k-points, 144-point k-mesh for the density and further k-points of its own for the field's response): 5.3 min on 16 vCPUs (AMD EPYC).", "pydefect, finite-size charge corrections, 11 runs: 2 to 3 s each on 4 vCPUs (AMD EPYC), summing to 31 s.", "Its runs, timed or not, include those on the perfect crystal, and the semilocal search for the defect's structures."]}}